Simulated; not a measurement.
{"formula": "Ba2RhTeO6", "space_group": "R-3m", "property": "refractive index and optical absorption", "method": {"name": "r²SCAN by independent particles, moved to HSE06's gap, without excitons, local fields, phonons or spin–orbit coupling", "program": "dft", "known_error": "In our tests on 54 crystals with direct gaps over 1.2 eV, it missed the refractive index measured below the gap by 3% on average, while Abbe numbers were about a quarter too high, and absorption near the edge was often only half the measured."}, "notes": ["If p, d or f levels of Te form a band edge, spin–orbit coupling mixes them, which can shrink the spread between polarisations.", "The onsets share the error of HSE06's gap. In our tests on 13 compounds of Ru, Rh or Os without moments, to which it gave under 2.3 eV, HSE06's gap was always wider than the measured one, by 0.35 eV on average.", "Coordinates of k are in the reciprocal axes of the conventional cell."], "caution": "Some of these results are doubtful; see the notes after them.", "structure": {"cell": {"a": 5.84, "c": 30.12}, "sites": [["Ba", "6c", 0, 0, 0.1207], ["Ba", "6c", 0, 0, 0.2915], ["Rh", "6c", 0, 0, 0.411], ["Te", "3a", 0, 0, 0], ["Te", "3b", 0, 0, 0.5], ["O", "18h", 0.152, 0.848, 0.4604], ["O", "18h", 0.1667, 0.8333, 0.0398]], "relaxed_in": "r²SCAN", "starting_structure": "a calculated one from the Alexandria database"}, "values": {"refractive_index_at_long_wavelengths": 2.69, "electronic_permittivity": 7.24, "refractive_index_at_589_nm": 3.28, "refractive_index_at_589_nm_by_polarisation": {"across c": 3.19, "along c": 3.6}, "birefringence_at_long_wavelengths": 0.019, "birefringence_at_589_nm": 0.409, "abbe_number": null, "onset_of_direct_absorption_at_1_per_μm_eV": 1.77, "onset_above_band_gap_eV": 0.3, "onset_of_direct_absorption_at_10_per_μm_eV": 1.79, "direct_absorption_at_589_nm_per_μm": 16, "efficiency_of_an_ideal_solar_cell_0.5_μm_thick_by_direct_absorption_percent": 22.0}, "ground_state": {"method": "r²SCAN", "program": "dft", "energy_above_hull_meV_per_atom": 87, "magnetic_order": "none"}, "notes_on_the_results": {"notes": ["Every transition is moved up by 0.64 eV, which makes the least direct gap 1.77 eV, as in HSE06. The band gap in HSE06 is 1.47 eV, and without phonons nothing is absorbed between the two.", "The transition across r²SCAN's least direct gap, at a point near k = (0, 0, 0.83), is allowed: its Kane energy 2|p|²/m is 3.94 eV, as a mean over polarisations (5.9 across c and 0.00 along c). That is summed over the 2 transitions within about 0.03 eV of the lowest.", "Some polarisation reaches 1 per μm at 1.77 eV, and at 2.19 eV all of them do, a spread of 0.42 eV. By axis, it is first reached at 1.77 eV across c and 2.19 eV along c.", "Up to 9 eV, the mean ε₂, smoothed by 0.1 eV, has peaks of 15 at 2.6 eV, 3.6 at 5.4 eV and 4.6 at 6.4 eV.", "Light of 589 nm lies above the direct gap, so the index there is the real part of a complex one, which we haven't tested and which can change fast with the wavelength. The mean index rises by 0.6034 from 656 to 486 nm, for an Abbe number of 3.8, which doesn't count, since the crystal absorbs at or near those wavelengths.", "Sunlight (AM1.5G) offers 30.0 mA/cm² above the band gap of 1.47 eV, of which a film 500 nm thick on a mirror, with no reflection at its front, absorbs 20.5 by direct transitions. With only the radiative loss of a perfect absorber with that gap, a film's efficiency would be 22.0%. With so indirect a gap a real film also absorbs with a phonon's help, as silicon does, and could be far more efficient.", "Spin–orbit coupling, which is left out, narrows the least direct gap by 0.06 eV, and may move the onsets by as much.", "The remaining notes are on the crystal's structure and ground state.", "In our tests on compounds of Rh, Ir, Pd, Pt or Au with oxygen or a halogen, so narrow a gap in r²SCAN was typically 45 to 65% narrower than HSE06's, which may itself be too wide."]}, "run_times": {"this_property": ["HSE06 single point with band energies (20 atoms, 50 k-points, bands at 3 k-points): 33 s on 16 vCPUs (AMD EPYC).", "r²SCAN single point with independent-particle optics (20 atoms, 108 k-points, 182 bands, k·p interpolation between the k-points): 68 s on 4 vCPUs (AMD EPYC).", "r²SCAN single point with independent-particle optics (20 atoms, 108 k-points, 1 k-point for the optics, 57 empty bands): 23 s on 4 vCPUs (AMD EPYC).", "Together these used 15 vCPU-minutes."]}}